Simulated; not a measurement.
{"film": "amorphous In–Ga oxide (In:Ga = 1:1)", "defect": "none", "method": "Plane-wave PAW DFT in VASP 6.6.1, with the potentials In_d, Ga_d_GW, Zn, O and H, at 450 eV, in a periodic amorphous cell of about 72 metal atoms, made self-consistent at the one k-point (¼, ¼, ¼). Each run begins with a rough one in PBEsol, which in a charged cell gives a BRMIX warning, as it starts from neutral atoms. Every run is a single point at a structure that r²SCAN relaxed in our DFT code, in a cell that a learned potential had quenched. r²SCAN and LAK are meta-GGAs, and HSE06 is a screened hybrid. A shift is a core electron's binding energy, as XPS sees it, less its element's mean in the perfect cell. An initial-state shift has no hole, and is that of the depth of r²SCAN's 1s level, for the metals too. A shift with the hole comes from the cost in total energy of taking an electron from one atom's O 1s, In 3d, Ga 2p or Zn 2p shell and out of the cell, while the valence electrons relax, without spin, and the atoms and the other core electrons are held. That cost less the 1s level's depth is set against its mean over eight O, or two atoms of that metal, drawn at random from the perfect cell, and the difference is added to the initial-state shift. So a cell's drawn atoms of one element have the same mean shift in every method, and the methods' agreement on the metals is partly by construction. The crystals were relaxed in r²SCAN in VASP, and then run likewise. In, Ga and Zn count as bonded to O within 2.65, 2.35 and 2.5 Å, and to H within 2.45, 2.2 and 2.25, and H to O within 1.3.", "film's_making": "The film is modelled by 8 cubic, periodic and stoichiometric cells of 180 atoms, with no surface and no hydrogen of their own. A learned potential cooled each from a melt, at 10 K/ps from 1,900 to 700 K, at no pressure. r²SCAN relaxed the cells to zero pressure, though a cube keeps a shear stress of about 1 GPa, and aged them: it put a vacancy (neutral, and +2) or a proton at each O, or a hydride beside each metal atom, relaxed, undid that and relaxed again, and kept any form that was over 0.04 eV lower with no O–O or metal–metal bond. A wider search can still find lower ones. A sputtered or ALD film isn't made so, and its structure may differ.", "known_errors": "An initial-state shift can have the wrong sign beside a defect: in our first 450 or so defects, r²SCAN's hole added 0.4 to 1.0 eV at a hydroxyl, and took 0.3 to 1.0 eV from a metal with trapped electrons, 0.2 ± 0.1 from a hydride's metal and 0.1 ± 0.2 from an O beside a vacancy. Beside a charged defect that was alone, with no free carriers, the shifts would be roughly 0.2 eV higher for each positive charge and lower for each negative one, which can be 100% of them, and that isn't added. The few drawn atoms leave the zero of the shifts with a hole unsure by about 0.04 eV, or 8% of a shift of 0.5 eV. In five defects' cells, a cutoff of 600 eV or four k-points moved r²SCAN's shifts by at most 0.01 eV, or 2% of their mean size. Between gases, such shifts were within about 5% of those of PySCF with all electrons, though each metal had only two or three gases. No larger cell was tried, and no second code has repeated a film.", "lab_check": "Against hydroxyls' measured O 1s shifts in eight crystalline hydroxides and oxyhydroxides, r²SCAN's were 14% (0.16 eV) off on average, mostly too small, which passes our bar of 25%. LAK's and HSE06's were 12% off. In amorphous InGaZnO₄, ZnGa₂O₄ and ZnAl₂O₄, seven separations of O 1s from a metal's line, less the same in that metal's own oxide, were 92% (0.23 eV) off in r²SCAN, which misses that bar, though the sources themselves scatter by 0.1 to 0.3 eV. The shifts of metal–metal bonds in GaSe and InSe had the right sign and were 33% too small, but are too few for a test. No shift at a vacancy or a hydride was checked.", "series": "XPS shifts: perfect cells of amorphous In–Ga oxide (In:Ga = 1:1)", "cell": {"name": "cell 6", "atoms": "In36 Ga36 O108", "side_Å": 13.23, "film's_density_g/cm³": 6.02}, "atoms": [{"line": "In 3d of atom 3", "neighbours": "O at 2.11, 2.13, 2.13, 2.18, 2.31 and 2.35 Å; nearest metal Ga at 3.09 Å", "initial-state_shift_in_r²SCAN_eV": -0.31, "shift_with_the_hole_eV": {"r²SCAN": -0.32, "LAK": -0.31, "HSE06": -0.34}}, {"line": "In 3d of atom 8", "neighbours": "O at 2.07, 2.08, 2.08, 2.17 and 2.17 Å; nearest metal Ga at 3.08 Å", "initial-state_shift_in_r²SCAN_eV": 0.09, "shift_with_the_hole_eV": {"r²SCAN": 0.1, "LAK": 0.08, "HSE06": 0.12}}, {"line": "Ga 2p of atom 47", "neighbours": "O at 1.86, 1.94, 1.94, 1.97 and 1.99 Å; nearest metal Ga at 2.97 Å", "initial-state_shift_in_r²SCAN_eV": 0.14, "shift_with_the_hole_eV": {"r²SCAN": 0.13, "LAK": 0.13, "HSE06": 0.13}}, {"line": "Ga 2p of atom 51", "neighbours": "O at 1.86, 1.92, 1.94, 2.04, 2.10 and 2.21 Å; nearest metal Ga at 2.75 Å", "initial-state_shift_in_r²SCAN_eV": -0.28, "shift_with_the_hole_eV": {"r²SCAN": -0.26, "LAK": -0.26, "HSE06": -0.27}}, {"line": "O 1s of atom 130", "neighbours_(and_how_many_O_each_metal_has)": "Ga at 1.84 Å (4 O), In at 2.07 Å (5 O), In at 2.24 Å (6 O)", "initial-state_shift_in_r²SCAN_eV": 0.05, "shift_with_the_hole_eV": {"r²SCAN": 0.01, "LAK": 0.02, "HSE06": 0.01}}, {"line": "O 1s of atom 144", "neighbours_(and_how_many_O_each_metal_has)": "Ga at 1.83 Å (4 O), Ga at 1.86 Å (5 O), In at 2.16 Å (6 O)", "initial-state_shift_in_r²SCAN_eV": 0.21, "shift_with_the_hole_eV": {"r²SCAN": 0.35, "LAK": 0.35, "HSE06": 0.35}}, {"line": "O 1s of atom 146", "neighbours_(and_how_many_O_each_metal_has)": "Ga at 2.00 Å (6 O), Ga at 2.01 Å (5 O), In at 2.09 Å (4 O), In at 2.36 Å (6 O)", "initial-state_shift_in_r²SCAN_eV": 0.1, "shift_with_the_hole_eV": {"r²SCAN": -0.01, "LAK": -0.03, "HSE06": -0.01}}, {"line": "O 1s of atom 149", "neighbours_(and_how_many_O_each_metal_has)": "Ga at 1.82 Å (4 O), Ga at 1.86 Å (5 O), In at 2.09 Å (5 O)", "initial-state_shift_in_r²SCAN_eV": 0.23, "shift_with_the_hole_eV": {"r²SCAN": 0.45, "LAK": 0.45, "HSE06": 0.45}}, {"line": "O 1s of atom 159", "neighbours_(and_how_many_O_each_metal_has)": "In at 2.02 Å (5 O), In at 2.08 Å (6 O), In at 2.09 Å (5 O)", "initial-state_shift_in_r²SCAN_eV": 0.18, "shift_with_the_hole_eV": {"r²SCAN": 0.03, "LAK": 0.03, "HSE06": 0.05}}, {"line": "O 1s of atom 167", "neighbours_(and_how_many_O_each_metal_has)": "Ga at 1.83 Å (4 O), Ga at 1.90 Å (4 O), In at 2.13 Å (6 O)", "initial-state_shift_in_r²SCAN_eV": 0.05, "shift_with_the_hole_eV": {"r²SCAN": 0.14, "LAK": 0.15, "HSE06": 0.15}}, {"line": "O 1s of atom 168", "neighbours_(and_how_many_O_each_metal_has)": "In at 2.15 Å (5 O), In at 2.15 Å (6 O), In at 2.15 Å (5 O)", "initial-state_shift_in_r²SCAN_eV": -0.03, "shift_with_the_hole_eV": {"r²SCAN": -0.35, "LAK": -0.34, "HSE06": -0.36}}, {"line": "O 1s of atom 170", "neighbours_(and_how_many_O_each_metal_has)": "Ga at 1.84 Å (4 O), Ga at 1.85 Å (4 O), In at 2.20 Å (6 O)", "initial-state_shift_in_r²SCAN_eV": -0.43, "shift_with_the_hole_eV": {"r²SCAN": -0.26, "LAK": -0.28, "HSE06": -0.28}}], "initial-state_shifts_of_all_its_atoms_in_r²SCAN_eV": {"In": {"atoms": 36, "standard_deviation": 0.28, "least": -0.67, "most": 0.57, "mean_by_neighbours,_where_three_or_more_have_them": {"the 19 with 5 O": 0.03, "the 15 with 6 O": -0.08}}, "Ga": {"atoms": 36, "standard_deviation": 0.21, "least": -0.49, "most": 0.39, "mean_by_neighbours,_where_three_or_more_have_them": {"the 17 with 4 O": 0.01, "the 17 with 5 O": -0.02}}, "O": {"atoms": 108, "standard_deviation": 0.34, "least": -0.8, "most": 1.14, "mean_by_neighbours,_where_three_or_more_have_them": {"the 4 with Ga3": -0.17, "the 27 with In2Ga": -0.11, "the 16 with In2Ga2": 0.28, "the 8 with In3": -0.25, "the 12 with In3Ga": 0.23, "the 35 with InGa2": -0.04, "the 4 with InGa3": -0.12}}}, "mean_binding_energy_of_O_1s_less_a_metal_line's,_less_the_same_in_its_crystalline_oxide_eV": {"In 3d, against In₂O₃": {"r²SCAN": 0.09, "LAK": 0.12, "HSE06": 0.07}, "Ga 2p, against β-Ga₂O₃": {"r²SCAN": -0.22, "LAK": -0.21, "HSE06": -0.2}}, "mean_seconds_for_one_hole_on_16_vCPUs,_with_the_last_two_starting_from_r²SCAN's_orbitals": {"the start in PBEsol": 297, "r²SCAN": 464, "LAK": 652, "HSE06": 3134}, "run_times": ["r²SCAN ground state, with core levels and field gradients, in VASP (180 atoms): 664 s on 16 vCPUs (AMD EPYC).", "single points with a core hole in r²SCAN, then LAK, then HSE06, in VASP, 12 runs (180 atoms): 3,343 to 5,487 s each on 16 vCPUs (AMD EPYC, Intel Xeon).", "LAK ground state, with core levels and field gradients, in VASP (180 atoms): 1,495 s on 16 vCPUs (AMD EPYC).", "HSE06 ground state, with core levels and field gradients, in VASP (180 atoms): 3,308 s on 16 vCPUs (AMD EPYC)."]}